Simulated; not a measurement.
{"formula": "Na2UF8", "space_group": "I4/mmm", "property": "lattice thermal conductivity", "of": {"temperature_K": 600}, "method": {"name": "the phonons' Boltzmann equation by relaxation times, with three-phonon and isotope scattering, and wave-like tunnelling between branches, on forces from r²SCAN", "program": "The DFT code and phono3py 4.13, with our own scripts for the force constants", "known_error": "In our tests near 300 K, some in PBEsol, crystals that were too anharmonic for this method or had imaginary modes came out at 0.3 to 4 times the measured value."}, "notes": ["The crystal is taken as perfectly ordered, and any mixing of its elements on one kind of site, as in a solid solution, would usually lower the conductivity, and greatly if their masses differ widely.", "The vibrations are calculated without spin–orbit coupling, which can shift them with such heavy atoms.", "The remaining notes are on the crystal's structure and ground state.", "In our tests against measurement, r²SCAN bound uranium's fluorides and chlorides too strongly, by 0.06 to 0.24 eV per atom, and most at its highest valences.", "Where empty 5f levels set the gap, that in r²SCAN can be far narrower than a hybrid functional's, and we haven't tested it against measurement.", "With spin–orbit coupling a gap in r²SCAN is usually too narrow, so it needn't be nearer the real one than the gap without."], "caution": "Some of these results are doubtful; see the notes after them.", "values": {"conductivity_W_per_m_K": null}, "structure": {"cell": {"a": 5.497, "c": 10.466}, "sites": [["Na", "4d", 0, 0.5, 0.25], ["U", "2a", 0, 0, 0], ["F", "16m", 0.2215, 0.2215, 0.1182]], "relaxed_in": "r²SCAN", "starting_structure": "a calculated one from the Materials Project"}, "ground_state": {"method": "r²SCAN", "program": "dft", "energy_above_hull_meV_per_atom": 0, "magnetic_order": "none"}, "notes_on_the_results": {"notes": ["The conductivity isn't settled, since the fitted force constants give imaginary phonons, among them one of 21i cm⁻¹ at Γ, with 100% of its kinetic energy on F, so the crystal may be unstable at 0 K in this method, though the error from the fit or the k-points can be as large in a soft mode.", "With the imaginary modes simply left out, phono3py gives 1.0 W/(m K) at 600 K, as a mean over directions, with principal values from 0.88 to 1.3. That is by relaxation times and tunnelling, and without four-phonon scattering. It may be far off, and counts as no value. In our test in DFT, five real crystals with modes of up to 110i cm⁻¹ came out at 0.3 to 1.9 times their measured conductivities.", "Its harmonic spectrum, by frozen waves, leaves it unsettled whether any mode is imaginary. The lowest came out at 4i cm⁻¹ at Γ."]}, "run_times": {"this_property": ["Drawing of randomly displaced supercells: 1 s on 4 vCPUs (AMD EPYC).", "r²SCAN single point, 82 runs: from 11 s (33 atoms, 4 k-points) to 29 s (44 atoms, 2×2×2 k-mesh) on 4 vCPUs (AMD EPYC), summing to 29 min.", "r²SCAN single point, 2 runs (55 atoms, 12 k-points): 12 to 16 s each on 16 vCPUs (AMD EPYC).", "r²SCAN DFPT permittivity and Born charges with their ground state (11 atoms, 75 k-points): 80 s on 4 vCPUs (AMD EPYC).", "phono3py, harmonic phonons, after a fit of force constants to given forces (11 atoms, 810 q-points): 15 s on 16 vCPUs (Intel Xeon).", "phono3py, phonon Boltzmann transport by relaxation times with three-phonon scattering, after a fit of force constants to given forces (11 atoms, 810 q-points): 56 s on 16 vCPUs (Intel Xeon).", "Together these used 2.4 vCPU-hours."]}}